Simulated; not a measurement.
{"formula": "CoNiSi4", "space_group": "P4/mmm", "property": "electron–phonon coupling and superconductivity", "method": {"name": "Harmonic phonons and their coupling to the electrons by linear response in r²SCAN, without spin–orbit coupling, and then the isotropic Eliashberg equations, with an assumed μ* of 0.13, the conventional value (arXiv:cond-mat/9604124), which we take at the phonons' root mean square energy", "program": "dft", "known_error": "In our tests on 39 superconductors it gave 0.3 to 5.5 times the measured transition temperature, and typically 1.3 times, on 20 its λ was typically 1.5 times the value inferred from experiment, and a few metals that hardly superconduct, or don't, got transitions of up to 12 K."}, "notes": ["The mesh of phonons stands for a supercell 11 Å wide. The electrons' smearing of 0.4 eV, with which the phonons were calculated, can hide a weak charge-density wave.", "A transition temperature of zero means that none was found down to 0.1 K."], "caution": "Some of these results are doubtful; see the notes after them.", "structure": {"cell": {"a": 3.773, "c": 5.33}, "sites": [["Co", "1a", 0, 0, 0], ["Ni", "1d", 0.5, 0.5, 0.5], ["Si", "4i", 0, 0.5, 0.2458]], "relaxed_in": "r²SCAN", "starting_structure": "an ordered model of a disordered alloy, made by putting other elements into a structure from the Materials Project or the Crystallography Open Database and relaxing it with the learned potential PET-OMat"}, "values": {"electron_phonon_coupling_lambda": 0.22, "lambda_by_the_element_that_moves": {"Co": 0.04, "Ni": 0.04, "Si": 0.14}, "three_lowest_branches_share_of_lambda_percent": 32, "most_strongly_coupled_share_of_the_zone_that_gives_half_of_lambda_percent": 34, "superconducting_temperature_K": 0.0, "superconducting_temperature_at_other_mu_star_K": {"0.10": 0, "0.16": 0}, "superconducting_temperature_anisotropic_K": 0.0, "sommerfeld_coefficient_with_phonon_enhancement_mJ_per_K2_per_mol_of_formula_units": 3.0, "states_of_both_spins_at_fermi_level_per_eV_per_atom": 0.17, "plasma_energy_eV": 5.8, "root_mean_square_fermi_speed_1e6_m_per_s": 0.98, "coupling_weighted_logarithmic_mean_phonon_energy_meV": 29, "coupling_weighted_root_mean_square_phonon_energy_meV": 36, "lambda_times_mean_square_phonon_energy_meV2": 290, "phonon_energy_below_which_half_of_lambda_lies_meV": 38, "highest_phonon_energy_meV": 54}, "ground_state": {"method": "r²SCAN", "program": "dft", "energy_above_hull_meV_per_atom": 0, "magnetic_order": "none"}, "notes_on_the_results": {"notes": ["With an eighth of the points on the mesh for the Fermi surface, λ comes out within 1%. The full mesh's density of states is within 3% of the converged one. The phonons' own mesh wasn't refined. The phonons were calculated directly at none of the wavevectors that would double the primitive cell, so an instability there could be missed."]}, "run_times": {"this_property": ["r²SCAN single point, 2 runs (6 atoms): 5 s (108 k-points) and 7 s (1,210 k-points) on 4 vCPUs (AMD EPYC).", "r²SCAN relaxation (6 atoms, 490 k-points, 4 steps): 9 s on 4 vCPUs (AMD EPYC).", "r²SCAN DFPT electron–phonon coupling with its ground state, Boltzmann resistivity and Eliashberg equations (6 atoms, 9×9×9 k-mesh, 3×3×3 q-mesh, 22×22×22 fine k- and q-mesh): 44 min on 60 vCPUs (Intel Xeon).", "Together these used 44 vCPU-hours."]}}